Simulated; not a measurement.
{"material": "amorphous Si₆₅Al₁₃Y₁₃B₉ oxide", "nominal_atomic_percent": {"Al": 4.6, "B": 3.19, "O": 64.6, "Si": 23.01, "Y": 4.6}, "how_its_cells_were_made": "The learned potential PET-MAD-S 1.6 cooled 6 melts of about 99 atoms (starting temperature 3900 to 4500 K) at 110 to 120 K/ps, with its pressure corrected to DFT's, to 45% of their starting temperature, and then to 300 K in a few ps. VASP, in r²SCAN+rVV10 without spin, then relaxed each glass's atoms and volume at 0 K. Springs kept the hot anions from pairing. So fast a quench leaves more disorder than a real glass has, and the composition may really crystallise or unmix.", "cell": "Number 4 of 6. One cell's values scatter about the glass's.", "atoms_in_the_cell": {"Al": 5, "B": 3, "O": 62, "Si": 22, "Y": 4}, "structure": {"method": "A learned potential's quench, last relaxed in r²SCAN+rVV10 by our DFT code.", "cubic_cell_side_angstrom": 10.795, "positions_angstrom": {"Al": [[9.39, 7.76, 7.8], [1.27, 3.14, 0.21], [6.64, 0.09, 6.88], [1.31, 3.72, 5.89], [7.43, 10.14, 0.97]], "B": [[7.39, 2.17, 1.29], [1.83, 5.86, 10.38], [1.22, 6.35, 3.71]], "O": [[1.76, 4.77, 0.35], [4.38, 4.6, 2.77], [10.1, 1.0, 8.71], [2.53, 2.01, 10.64], [3.3, 9.17, 9.32], [2.43, 0.49, 7.45], [8.63, 10.32, 10.52], [4.22, 2.49, 8.26], [9.43, 5.7, 0.72], [1.19, 0.6, 3.59], [7.47, 0.47, 8.34], [4.69, 5.57, 7.9], [2.84, 7.05, 6.63], [6.65, 3.51, 9.15], [5.77, 2.95, 4.03], [6.23, 9.13, 0.24], [8.63, 6.81, 2.98], [9.49, 9.53, 8.06], [10.36, 10.7, 1.75], [7.24, 0.9, 1.87], [10.17, 9.99, 4.8], [3.87, 8.09, 0.89], [0.0, 3.35, 9.67], [4.93, 0.01, 7.36], [6.5, 3.22, 1.61], [5.51, 6.66, 10.2], [1.1, 5.07, 6.97], [7.34, 9.48, 6.11], [4.64, 5.7, 5.17], [5.17, 1.69, 10.5], [6.73, 7.6, 4.46], [0.36, 6.07, 2.67], [0.23, 3.59, 4.57], [6.59, 2.57, 6.59], [4.12, 2.09, 2.05], [0.78, 6.74, 10.23], [9.02, 3.24, 7.81], [0.56, 2.47, 1.65], [2.92, 6.27, 9.65], [9.57, 1.76, 3.41], [0.28, 7.63, 7.29], [8.86, 1.15, 6.13], [9.13, 6.95, 9.35], [0.66, 2.42, 7.04], [1.78, 9.61, 5.51], [8.38, 2.47, 0.44], [10.01, 8.23, 0.89], [0.72, 6.7, 4.93], [1.5, 9.35, 0.41], [6.19, 7.12, 1.92], [0.92, 8.83, 2.93], [8.47, 3.53, 5.17], [3.69, 10.63, 0.82], [5.34, 7.77, 6.63], [2.76, 4.0, 4.96], [8.06, 7.14, 6.83], [7.69, 9.23, 2.57], [6.32, 0.64, 5.11], [2.56, 6.23, 3.52], [4.1, 1.88, 5.81], [9.16, 4.26, 2.8], [4.44, 4.22, 10.18]], "Si": [[10.07, 6.98, 10.65], [0.32, 9.27, 1.46], [5.45, 7.78, 0.6], [3.1, 9.3, 0.1], [4.38, 6.41, 6.57], [3.84, 1.27, 7.31], [4.41, 5.68, 9.52], [10.47, 2.56, 8.32], [3.55, 5.07, 4.09], [9.59, 3.32, 4.02], [8.81, 10.71, 9.0], [3.82, 1.42, 0.59], [7.28, 7.68, 2.96], [9.62, 5.73, 2.37], [5.2, 2.96, 9.48], [5.17, 3.21, 2.55], [0.89, 9.87, 4.19], [1.2, 6.59, 6.48], [8.23, 2.61, 6.48], [0.12, 1.25, 2.52], [6.92, 7.93, 6.03], [5.62, 2.08, 5.33]], "Y": [[8.2, 0.02, 4.11], [3.32, 9.24, 7.27], [8.43, 4.12, 10.0], [0.16, 0.04, 6.76]]}}, "density": {"method": "The volume that VASP's r²SCAN+rVV10 gave after the learned potential's quench.", "known_error": "It was 4% from the measured density (root mean square) in 45 oxide glasses and dense films.", "g_per_cm3": 2.82}, "thermal_conductivity": {"method": "Calculated by the harmonic theory of Allen and Feldman, in r²SCAN+rVV10 without spin, by our plane-wave PAW DFT code. That relaxed the cell's atoms again at its volume, to 0.003 eV/Å, and found its force constants by perturbation theory, at 500 eV and Γ. They were interpolated to 4×4×4 wavevectors, with the long-ranged forces of the Born charges. A mode's diffusivity sums its couplings to the others by the heat flux, and we gave that sum's delta function a Gaussian's standard deviation of 1.5 meV, which is four spacings of the lower half of the modes. The modes have Bose–Einstein statistics, and the structure is frozen at every temperature. Anharmonicity, the long free paths of sound waves, any electrons' heat and a film's interfaces are left out.", "known_error": "It usually reads low, and it failed its check on films. For about 55 bulk oxide glasses at room temperature, it gave a median 0.8 of the measured value, and 0.65 to 1.1 for eight in ten. About a quarter of those were measured as diffusivities, which we multiplied by our own heat capacities. For 19 oxide and nitride films the median was 0.8 too, but that range was 0.5 to 1.6, and it predicted the changes between one laboratory's films no better than assuming none. In–Zn and In–Ga–Zn oxides read 0.45 to 0.75, and no oxide of Hf or Zr could be checked. Other temperatures are nearly unchecked, and the cold values can be much lower still, as Si₃N₄'s was at 100 K.", "at_300_k_w_per_m_k": 0.846, "along_x_y_and_z_at_300_k_w_per_m_k": [0.797, 0.823, 0.919], "by_temperature_w_per_m_k": {"100 K": 0.415, "150 K": 0.582, "200 K": 0.698, "250 K": 0.783, "300 K": 0.846, "400 K": 0.934, "500 K": 0.989, "600 K": 1.02}}, "dielectric_response": {"method": "Perturbation theory in r²SCAN+rVV10 by our DFT code, on a shifted 2×2×2 mesh, with the ions' part from the harmonic modes at Γ. One soft mode can dominate that part in a cell.", "known_error": "These weren't themselves checked against measurements. In 356 oxide cells both constants were a median 2% above those of a method in VASP, whose static constant erred by about 25% against measured oxides. That one was 1.6 to 1.8 times too high for five of nine films with much La or Zr, and only 0.4 to 0.6 of the four highest measured constants, those of Nb₂O₅, SrTa₂O₆, LaLuO₃ and a bismuth borate.", "electronic_dielectric_constant": 2.5, "static_dielectric_constant": 6.01, "mean_born_charges_e": {"Al": 2.77, "B": 2.29, "O": -1.7, "Si": 3.2, "Y": 3.5}}, "run_times": ["r²SCAN+rVV10 relaxation, perturbation theory with a field and Allen–Feldman sums in our DFT code (96 atoms): 339 s on 16 vCPUs (AMD EPYC)."]}